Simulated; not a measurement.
{"formula": "La2TiO5", "space_group": "Pnma", "property": "point defect", "of": {"defect": "interstitial H"}, "method": {"name": "r²SCAN supercell at one k-point, searched from several starting structures in PBEsol, corrected for its size, and set against HSE06's band edges", "program": "VASP 6.6.1, with our DFT code for the band edges and the permittivity, and pydefect 0.10.1 for the correction", "known_error": "Hydrogen's levels were 0.07 eV from measured ones on average in eight semiconductors, though in wide gaps it came out deep where a shallow state is also seen; formation energies were 0.5 eV off for Schottky and Frenkel pairs, nearly all in halides, and a like calculation of neutral oxygen vacancies was 0.8 eV off."}, "notes": ["Charges from +1 to −1 were calculated, in a supercell of 96 atoms whose images lie 11.0 Å apart. There, at one mean-value k-point, away from Γ, VASP relaxed eleven defect structures with PBEsol, and then, with r²SCAN, the best at each charge that the defect held. A relaxation stops, often at its first step in the second functional, once it is predicted to gain under 4 meV more in the first or 8 meV in the second, and that gain is counted. One that runs out of steps may have up to 50 meV left. The size correction (after Kumagai and Oba) uses a static permittivity of 15 to 72 by axis.", "Only its likeliest places were calculated, so a lower one may have been missed. Only the nearest neighbours are listed, so longer bonds may be left out. In such a compound of Ti, HSE06's gap may be too wide as well as too narrow, and the levels' depths err with it. The edges' error also passes into the formation energies of charged states, and of those with a shallow or localised carrier.", "The remaining notes are on the crystal's structure and ground state.", "In a wide-gap oxide of Ti, V, Nb, Ta, Mo or W, the gap in r²SCAN is typically 0 to 15% below the measured edge of absorption, by our tests."], "caution": "Some of these results are doubtful; see the notes after them.", "structure": {"cell": {"a": 11.038, "b": 3.929, "c": 11.431}, "sites": [["La", "4c", 0.096, 0.25, 0.2157], ["La", "4c", 0.1364, 0.25, 0.5608], ["Ti", "4c", 0.1935, 0.25, 0.8722], ["O", "4c", 0.0385, 0.25, 0.8299], ["O", "4c", 0.2264, 0.25, 0.0337], ["O", "4c", 0.2618, 0.25, 0.3758], ["O", "4c", 0.2811, 0.25, 0.7298], ["O", "4c", 0.4915, 0.25, 0.102]], "relaxed_in": "r²SCAN", "starting_structure": "a measured one from the Crystallography Open Database"}, "values": {"host_band_gap_eV": 5.12, "stable_charges": [1, -1], "transition_levels": [{"charges": "+1/-1", "above_valence_band_eV": 3.32, "below_conduction_band_eV": 1.81}], "formation_energy_with_fermi_level_at_valence_band_top_eV": {"+1": -1.99, "-1": 4.64}, "formation_energy_with_fermi_level_in_mid_gap_eV": 0.57, "growth_for_these_energies": {"favours_the_defect": "most", "chemical_potentials_from_elements_at_0_K_eV": {"H": -0.71}, "in_equilibrium_with": ["H₂ gas at 1000 K and 1 bar"]}}, "ground_state": {"method": "r²SCAN", "program": "our DFT code", "energy_above_hull_meV_per_atom": 0, "magnetic_order": "none"}, "notes_on_the_results": {"notes": ["Aligned by the mean electrostatic potential, HSE06's valence-band top lies 0.69 eV below r²SCAN's, and its conduction-band bottom 0.60 eV above r²SCAN's, whose gap is 3.84 eV with the supercell's settings. Unless it is said below, a deep level stays put while those edges move, so its depth changes by that edge's shift.", "The level (+1/−1) takes more than one electron at once (negative U), and there the charge 0 lies 0.86 eV higher with its electron self-trapped (and its self-interaction taken out).", "At a charge of +1, it has 1 O at 0.97 Å. At a charge of −1, it has 1 Ti at 2.01 Å, 2 O at 2.42 to 2.46 Å and 5 La at 2.62 to 2.80 Å.", "These further numbers aren't settled. The distortion that traps the electron costs 1.12 eV, so that its light would peak at 3.05 eV.", "With the Fermi level at the valence-band top, the formation energy is 2.19 eV at a charge of 0. By these runs that charge is never stable.", "H₂ is taken as no richer than at 1000 K and 1 bar, and all else is at 0 K. Steam and hydrogen's other gaseous compounds are counted only as solids at 0 K, so in a crystal that hydrogen reduces easily the true formation energy is higher. With the Fermi level less than 1.99 eV above the valence-band top, or less than 0.48 eV below the conduction-band bottom, its energy is below zero, so it would form until it had pushed the Fermi level back."]}, "run_times": {"this_property": ["Our DFT code, r²SCAN single point (32 atoms, 20 k-points): 21 s on 4 vCPUs (AMD EPYC).", "Our DFT code, HSE06 single point with band energies (32 atoms, 12 k-points, bands at 2 k-points): 4.9 min on 16 vCPUs (AMD EPYC).", "Our DFT code, r²SCAN single point with band energies (32 atoms, 48 k-points, bands at 4 k-points): 12 s on 16 vCPUs (AMD EPYC).", "Our DFT code, r²SCAN DFPT Γ-point phonons, permittivity and Born charges with their ground state (32 atoms, 20 k-points, further k-points of its own for the field's response): 1.9 min on 16 vCPUs (AMD EPYC).", "pydefect, finite-size charge corrections, 15 runs: 2 to 6 s each on 4 vCPUs, summing to 64 s.", "Its runs, timed or not, include those on the perfect crystal, and any on an element, but not those behind its hull of competing phases."]}}